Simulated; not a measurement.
{"formula": "FeHfF6", "space_group": "Immm", "property": "orbital make-up of the electronic states", "method": {"name": "r²SCAN+U (U = 2.5 eV on Fe), with Löwdin's projections of the states", "program": "our DFT code", "known_error": "In our tests on eleven compounds of Cr to Ni, VASP's U, which acts on other orbitals than our DFT code's, gave the d states 1 to 9 points more of the valence edge, in one made the lowest empty state another band's, and moved the d states' centre up by up to 0.4 eV and the anion's p down by up to 0.6 in the five where those were compared, while another choice of orbitals often changes a share by 10 to 60% of itself."}, "notes": ["Our DFT code projects the states on free atoms' orbitals, made orthogonal by Löwdin's method, and our own script averages over energy, so counts and shares are approximate.", "A shell's centre is the mean energy of the middle 80% of its filled states, over all its element's atoms, and its marks are the means around their 10% and 90% points. Its count includes its share of the bonds, so a formally empty shell has one too.", "What a shell has below the lowest energy that is counted, as in the 2s bands of N, O and F, is left out, so its count can be short.", "Energies are from the valence-band top, and states are counted down to −12 eV. A shell may have gaps between its marks, so its centre is a mean and needn't be a level. Weight in a distant band can pull a mark far out, and the centre too.", "The U lowers the filled states of the shell that it acts on and raises the empty ones, so these figures depend on its size.", "The shares of the highest filled and the lowest empty state are means over any states that are degenerate with them. Those within 0.3 eV can differ, since a flatter band nearby can outweigh that state.", "The rest of the states lies in shells that aren't named, such as most elements' outer s, or in no orbital, as between the atoms. Most metals' empty p shells aren't projected on, so their neighbours' counts and shares take in part of that weight.", "These states are calculated without spin–orbit coupling, which would split Hf 5d.", "The remaining notes are on the crystal's structure and ground state.", "In our tests on five chlorides and bromides, the gap in r²SCAN with a U was up to 1.5 eV too narrow. We have tested no fluoride, whose gap may be several eV too narrow.", "r²SCAN+U can choose the wrong magnetic order, or give one to a crystal that really has none.", "With a U, an order of the d orbitals can distort a crystal far more than it really does."], "caution": "The crystal's structure or ground state is in some doubt; see the notes after the results.", "values": {"filled_shells": {"Fe 3d": {"electrons_per_atom": 6.1, "centre_eV": -3.33, "lower_mark_eV": -6.7, "upper_mark_eV": -0.4}, "Hf 5d": {"electrons_per_atom": 1.4, "centre_eV": -6.37, "lower_mark_eV": -7.7, "upper_mark_eV": -5.1}, "F 2p": {"electrons_per_atom": 5.6, "centre_eV": -5.47, "lower_mark_eV": -7.2, "upper_mark_eV": -4.3}}, "shares_within_0.3_eV_of_the_valence_band_top_percent": {"Fe 3d": 94, "F 2p": 5, "Hf 5d": 1}, "shares_within_0.3_eV_of_the_conduction_band_bottom_percent": {"Fe 3d": 89, "Hf 5d": 7, "F 2p": 2, "the rest": 2}, "shares_of_the_highest_filled_state_percent": {"Fe 3d": 93, "F 2p": 7}, "shares_of_the_lowest_empty_state_percent": {"Fe 3d": 83, "Hf 5d": 11, "F 2p": 2, "the rest": 3}}, "structure": {"cell": {"a": 5.663, "b": 5.811, "c": 8.168}, "sites": [["Fe", "2a", 0, 0, 0], ["Hf", "2c", 0.5, 0.5, 0], ["F", "4i", 0, 0, 0.2558], ["F", "8n", 0.2501, 0.2562, 0]], "relaxed_in": "r²SCAN+U (U = 2.5 eV on Fe)", "starting_structure": "a calculated one from the Materials Cloud three-dimensional crystals database, as copied in the data set Massive Atomic Diversity"}, "ground_state": {"method": "r²SCAN+U", "program": "our DFT code", "energy_above_hull_meV_per_atom": 17, "magnetic_order": "antiferromagnetic"}, "notes_on_the_results": {"notes": ["The remaining notes are on the crystal's structure and ground state.", "The crystal's relaxation began in space group Fm-3m with 8 atoms in the primitive cell, and didn't keep that symmetry.", "The electrons with a U may settle in several states, and this is the lowest that a search found in this cell."]}, "run_times": {"this_property": ["Our DFT code, r²SCAN+U single point with density of states (16 atoms, 6×6×6 k-mesh, 12×12×12 k-mesh for the density of states, spin-polarised): 5.2 min on 16 vCPUs (AMD EPYC)."]}}